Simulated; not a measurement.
{"formula": "Mn(SO4)2", "space_group": "C2/m", "property": "Bader charges", "method": {"name": "r²SCAN+U+rVV10 (U = 1.7 eV on Mn), with Bader's analysis of the density", "program": "our DFT code", "known_error": "In our tests on over 100 crystals, our DFT code's and VASP's mean charges of an element differed by 0.01 e in the median, and by about 0.3 e at most, in perchlorates, where our DFT code's match a calculation with all the electrons."}, "notes": ["Sites are numbered by element in the order of the structure's list, and are given only where an element's atoms differ by 0.05 e or more.", "A Bader charge is not an oxidation state: in a salt it's usually smaller, and in an alloy it also counts how the atoms share the space.", "Our own script averages the atoms' charges, and gives any maximum of the density on a bond between two like atoms of a non-metal or metalloid to those atoms.", "The remaining notes are on the crystal's structure and ground state.", "In our tests on oxides, the gap in r²SCAN with a U missed measured ones by 0.5 eV on average, and was about as often too wide as too narrow.", "r²SCAN+U+rVV10 can choose the wrong magnetic order, or give one to a crystal that really has none."], "caution": "The crystal's structure or ground state is in some doubt; see the notes after the results.", "structure": {"cell": {"a": 9.196, "b": 6.656, "c": 4.486, "beta": 98.91}, "sites": [["Mn", "2a", 0, 0, 0], ["S", "4i", 0.1954, 0, 0.6547], ["O", "4i", 0.1641, 0, 0.3171], ["O", "4i", 0.3498, 0, 0.7463], ["O", "8j", 0.1126, 0.1724, 0.777]], "relaxed_in": "r²SCAN+U+rVV10 (U = 1.7 eV on Mn)", "starting_structure": "a calculated one from the Alexandria database"}, "values": {"mean_charges_e": {"Mn": 2.04, "S": 4.0, "O": -1.26}, "charges_of_unlike_sites_e": {"O1": -1.29, "O2": -1.29, "O3": -1.22}, "mean_basin_volumes_Å3": {"Mn": 7.2, "S": 3.6, "O": 15.0}}, "ground_state": {"method": "r²SCAN+U+rVV10", "program": "our DFT code", "energy_above_hull_meV_per_atom": 63, "magnetic_order": "antiferromagnetic"}, "notes_on_the_results": {"notes": ["The remaining notes are on the crystal's structure and ground state.", "The crystal's relaxation moved far from the starting structure."]}, "run_times": {"this_property": ["Our DFT code, r²SCAN+U+rVV10 single point with Bader charges (22 atoms, 144 k-points, spin-polarised): 42 s on 16 vCPUs (AMD EPYC)."]}}